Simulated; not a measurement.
{"formula": "ScRuIrGa", "space_group": "Pmmm", "property": "electric field gradients and quadrupole couplings", "method": {"name": "r²SCAN", "program": "dft", "known_error": "These runs use's own PAW data, which differ from the ground state's."}, "notes": ["The gradients are for atoms at rest. Vzz is the tensor's principal value of largest size. A coupling is the size of eQVzz/h, for the isotope's tabulated quadrupole moment Q (Stone, IAEA, INDC(NDS)-0833, 2021).", "Spin–orbit coupling is left out, which can move the gradients at and beside Ir. In our tests it moved some heavy elements' by next to nothing, and Bi's in Bi₂Se₃ by over half."], "caution": "Some of these results are doubtful; see the notes after them.", "values": {"sites": {"Sc": {"Vzz_1e21_V_per_m2": -0.42, "asymmetry": 0.99, "isotope": "45Sc", "quadrupole_coupling_size_MHz": 2.25, "highest_NQR_line_MHz": 0.433}, "Ru": {"Vzz_1e21_V_per_m2": 3.82, "asymmetry": 0.85, "isotope": "101Ru", "quadrupole_coupling_size_MHz": 42.4, "highest_NQR_line_MHz": 11.5}, "Ir": {"Vzz_1e21_V_per_m2": 15.4, "asymmetry": 1.0, "isotope": "191Ir", "quadrupole_coupling_size_MHz": 305, "highest_NQR_line_MHz": 176}, "Ga": {"Vzz_1e21_V_per_m2": 3.57, "asymmetry": 0.7, "isotope": "69Ga", "quadrupole_coupling_size_MHz": 14.8, "highest_NQR_line_MHz": 7.96}}}, "structure": {"cell": {"a": 3.178, "b": 4.302, "c": 4.344}, "sites": [["Sc", "1a", 0, 0, 0], ["Ru", "1f", 0.5, 0.5, 0], ["Ir", "1d", 0.5, 0, 0.5], ["Ga", "1g", 0, 0.5, 0.5]], "relaxed_in": "r²SCAN", "starting_structure": "a calculated one from the Alexandria database"}, "ground_state": {"method": "r²SCAN", "program": "dft", "energy_above_hull_meV_per_atom": 15, "magnetic_order": "none"}, "notes_on_the_results": {"notes": ["By Löwdin's projections in the DFT code, Ir's d orbitals hold 8.12 electrons, and dxy + dx²−y² − (dxz + dyz)/2 − dz² is +0.05, with z along the axis of Vzz. These counts move charge from anions to cations, so they compare only between sites with like neighbours, and to about 0.03 electron. A positive imbalance makes Vzz more positive, but uneven p orbitals, which aren't counted, often outweigh it.", "The gradient at Ir is less sure than the known error says.", "At Sc, Ru and Ga, a coarser mesh of k-points may change the gradient by up to a quarter, or by 0.04 × 10²¹ V/m² where it is small.", "Where the asymmetry is near 1, Vzz's sign and axis say little."]}, "run_times": {"this_property": ["r²SCAN single point with electric field gradients (4 atoms, 16,200 k-points): 2.6 min on 4 vCPUs (Intel Xeon).", "r²SCAN single point with electric field gradients on a coarser k-mesh as a check (4 atoms, 6,552 k-points): 37 s on 4 vCPUs (Intel Xeon).", "r²SCAN single point (4 atoms, 3,388 k-points): 32 s on 4 vCPUs (AMD EPYC).", "Together these used 15 vCPU-minutes."]}}